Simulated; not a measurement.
{"formula": "Ti2Mo4Ge3C3", "space_group": "C2/c", "property": "relaxed structure and formation energy", "method": {"name": "r²SCAN", "program": "dft", "known_error": "On alloys and other crystals with few anions or none in our tests, it missed measured formation enthalpies by 0.05 eV per atom and volumes by 1.5% on average. Its competing phases and elements may have used any of our builds. Put on one zero, their energies agreed within 0.13 meV per atom in nine of ten, but about one magnetic run in fifty ended in another state."}, "notes": ["A learned potential took the relaxation's first steps, and DFT finished it. No distortion of lower symmetry was looked for, except any that an order of spins or orbitals brings, so the crystal may be unstable against one.", "The hull is built from a list of measured and predicted phases of these elements, in the same method. Most of those were relaxed by a learned potential and then loosely by DFT, which in a few left the potential's cell as it was.", "In our tests the cohesive energies of 22 transition metals missed by 0.4 eV per atom on average, and a compound carries its elements' errors in proportion.", "The states at the Fermi level are averaged over about 0.1 eV.", "A label such as Mo1 counts that element's sites, in the structure's order.", "The formation energy is relative to ω-Ti (lower in r²SCAN than its usual form), bcc Mo, diamond Ge and graphite.", "Our list of phases has no other structure of this formula, so none was compared."], "values": {"formation_energy_eV_per_atom": -0.379, "energy_above_hull_meV_per_atom": 76, "cohesive_energy_eV_per_atom": 5.91, "band_gap_eV": 0.0, "states_at_fermi_level_per_eV_per_atom": 0.56, "unenhanced_sommerfeld_coefficient_mJ_per_K2_per_mol_of_atoms": 1.32, "density_g_per_cm3": 7.67, "volume_Å3_per_atom": 13.23, "magnetic_order": "none", "dimensions_of_bonding": 3, "is_polar": false, "nearest_neighbours_Å": {"Mo–C": 2.11, "Ti–C": 2.13, "Ti–Ge": 2.66}, "neighbours": {"Ti": "3 C (2 at 2.13 and 1 at 2.15 Å), 3 Ge (1 at 2.66 and 2 at 2.67 Å), 8 Mo at 2.89 to 3.17 Å and 1 Ti at 2.98 Å", "Mo1 and Mo2": "3 C at 2.11 to 2.16 Å, 3 Ge at 2.68 to 2.70 Å, 5 Mo at 2.81 to 3.17 Å and 4 Ti at 2.89 to 3.17 Å", "Ge1 and Ge2": "2 Ti at 2.66 to 2.67 Å, 4 Mo at 2.68 to 2.70 Å and 4 Ge at 3.10 to 3.12 Å", "C1 and C2": "4 Mo at 2.11 to 2.16 Å and 2 Ti at 2.13 to 2.15 Å [CMo₄Ti₂ octahedron, angles 82 to 97°]"}, "lowest_mixture_of_other_formulas": [{"formula": "Ti2MoC3", "space_group": "P6_3/mmc", "share_of_atoms": 0.5, "formation_energy_eV_per_atom": -0.761, "structure_is_from": "our own calculations"}, {"formula": "MoGe2", "space_group": "Pnma", "share_of_atoms": 0.3, "formation_energy_eV_per_atom": -0.144, "structure_is_from": "the Materials Project"}, {"formula": "Mo3Ge", "space_group": "Pm-3n", "share_of_atoms": 0.2, "formation_energy_eV_per_atom": -0.155, "structure_is_from": "the Materials Project"}], "energy_above_that_mixture_meV_per_atom": 76}, "structure": {"cell": {"a": 9.417, "b": 5.471, "c": 12.713, "beta": 104.22}, "sites": [["Ti", "8f", 0.0529, 0.0841, 0.9047], ["Mo", "8f", 0.1123, 0.4183, 0.0875], ["Mo", "8f", 0.2202, 0.4154, 0.4125], ["Ge", "4e", 0, 0.5762, 0.25], ["Ge", "8f", 0.1704, 0.0883, 0.2488], ["C", "4c", 0.25, 0.25, 0], ["C", "8f", 0.0799, 0.2405, 0.4998]], "relaxed_in": "r²SCAN", "before_relaxation": {"source": "a calculated one from the Open Quantum Materials Database", "space_group": "C2/c", "cell": {"a": 9.408, "b": 5.455, "c": 12.921, "beta": 104}, "sites": [["Ti", "8f", 0.0532, 0.0843, 0.9053], ["Mo", "8f", 0.1122, 0.4171, 0.0873], ["Mo", "8f", 0.2208, 0.4157, 0.4126], ["Ge", "4e", 0, 0.5749, 0.25], ["Ge", "8f", 0.1703, 0.0869, 0.249], ["C", "4c", 0.25, 0.25, 0], ["C", "8f", 0.0806, 0.2427, 0.4998]]}}, "notes_on_the_results": {"notes": ["Through its 3 C, Ti shares edges with 1 Ti and 2 Mo, and corners with 1 Ti (Ti–C–Ti 180°) and 8 Mo. Through its 3 C, each Mo shares edges with 1 Ti and 2 Mo, and corners with 4 Ti and 5 Mo (Mo–C–Mo 95 to 180°). That count leaves out Ge.", "No lower state came from starting with parallel or opposed spins."]}, "run_times": {"relaxation_and_ground_state": ["The learned potential PET-MAD, first guess at the structure, which DFT may not use (24 atoms): 13 s on 4 vCPUs (AMD EPYC).", "r²SCAN single point, 13 runs: from 14 s (24 atoms, 36 k-points, spin-polarised) to 77 s (48 atoms, 60 k-points, spin-polarised, light settings) on 16 vCPUs, summing to 7.1 min.", "r²SCAN relaxation (24 atoms, 144 k-points, 7 steps): 36 s on 16 vCPUs (Intel Xeon).", "r²SCAN single point with band energies (24 atoms, 147 k-points, bands at 219 k-points): 54 s on 16 vCPUs (Intel Xeon).", "Together these used 2.3 vCPU-hours."]}}